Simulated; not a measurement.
{"formula": "BaMgAu2In", "space_group": "I-4m2", "property": "orbital make-up of the electronic states", "method": {"name": "r²SCAN, with Löwdin's projections of the states", "program": "our DFT code", "known_error": "In our tests on 61 crystals, our DFT code and VASP agreed within 0.05 eV on a centre and 1 point on a share nine times in ten, but another choice of orbitals often changes a share by 10 to 60% of itself, and typically moves a centre by 0.1 eV, or by 0.3 for an early metal's d and 0.7 for a metal's p."}, "notes": ["Our DFT code projects the states on free atoms' orbitals, made orthogonal by Löwdin's method, and our own script averages over energy, so counts and shares are approximate.", "A shell's centre is the mean energy of the middle 80% of its filled states, over all its element's atoms, and its marks are the means around their 10% and 90% points. Its count includes its share of the bonds, so a formally empty shell has one too.", "Energies are from the Fermi level, and states are counted down to −12 eV, or −17 for Ba 5p, In 5s and In 5p. A shell may have gaps between its marks, so its centre is a mean and needn't be a level. Weight in a distant band can pull a mark far out, and the centre too.", "Densities of states are of both spins, and are converged to about 5%, except beside narrow peaks and in dips. Those at the Fermi level are averaged over about 0.1 eV, so beside a steep edge they take in its tail.", "The rest of the states lies in shells that aren't named, such as most elements' outer s, or in no orbital, as between the atoms. Most metals' empty p shells aren't projected on, so their neighbours' counts and shares take in part of that weight.", "The empty d shell of Ba is projected on for the shares, and not for the counts.", "The d shell of Ba is wide enough to take in part of the neighbours' states, so its weight at the Fermi level can be too high.", "These states are calculated without spin–orbit coupling, which would split Au 5d, Ba 5p and In 5p."], "structure": {"cell": {"a": 4.536, "c": 12.483}, "sites": [["Ba", "2a", 0, 0, 0], ["Mg", "2c", 0, 0.5, 0.25], ["Au", "4e", 0, 0, 0.384], ["In", "2d", 0, 0.5, 0.75]], "relaxed_in": "r²SCAN", "starting_structure": "a calculated one from the Alexandria database"}, "values": {"filled_shells": {"Ba 5p": {"electrons_per_atom": 6.0, "centre_eV": -13.83, "lower_mark_eV": -13.9, "upper_mark_eV": -13.6}, "Au 5d": {"electrons_per_atom": 9.7, "centre_eV": -4.8, "lower_mark_eV": -5.5, "upper_mark_eV": -4.0}, "In 5s": {"electrons_per_atom": 1.6, "centre_eV": -5.48, "lower_mark_eV": -7.8, "upper_mark_eV": -1.5}, "In 5p": {"electrons_per_atom": 2.8, "centre_eV": -2.77, "lower_mark_eV": -6.0, "upper_mark_eV": -0.3}}, "states_at_the_fermi_level_per_eV_per_atom": 0.55, "mean_states_per_eV_per_atom_in_ranges_from_the_fermi_level": {"−1.5 to 0 eV": 0.41, "−0.3 to 0 eV": 0.43, "0 to 0.3 eV": 0.66, "0 to 1.5 eV": 0.48}, "shares_at_the_fermi_level_percent": {"In 5p": 32, "Ba 5d": 28, "Au 5d": 6, "In 5s": 3, "the rest": 31}, "states_at_the_fermi_level_per_eV_per_atom_of_its_element": {"Ba 5d": 0.77, "Au 5d": 0.079, "In 5s": 0.078, "In 5p": 0.9}}, "ground_state": {"method": "r²SCAN", "program": "our DFT code", "energy_above_hull_meV_per_atom": 22, "magnetic_order": "none"}, "notes_on_the_results": {"notes": ["Within 1.5 eV of the Fermi level the density of states, per eV and atom and averaged over about 0.1 eV, is highest (0.69) at +0.30 eV. It stays above half of that from −1.38 to +1.13 eV. Within 1.5 eV of the Fermi level it is lowest (0.23) at the lower end of that range."]}, "run_times": {"this_property": ["Our DFT code, r²SCAN single point with density of states, 2 runs (5 atoms, 8×8×8 k-mesh, 16×16×16 k-mesh for the density of states): 21 s each on 16 vCPUs (AMD EPYC).", "Of these, the runs added for the analysis of the shells (methods run: r²SCAN) used 5.6 vCPU-minutes.", "Of these, the runs added for the analysis of the Fermi level (methods run: r²SCAN) used 5.6 vCPU-minutes.", "A calculation may also rest on runs that weren't added for it."]}}